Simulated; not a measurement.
{"title": "HF breaking the Ge–Ge dimer bond of (*Ge)₂(*GeH)GeF, with H₂O as the proton's relay, on Ge(100)-(2×1), with one H on each dimer atom", "sort": "cleavage of a dimer bond", "process": "chemical etching, by neutral molecules or atoms in a vacuum, with no ions, light or solvent", "equation": "(*Ge)₂(*GeH)GeF + HF(g) + H₂O(g) → (*Ge)₂GeF₂ + *GeH₂ + H₂O(g)", "notation": "A star marks an atom that is bound to the rest of the solid, a dot a dangling bond, and (g) one molecule or atom in the gas.", "surface": "Ge(100)-(2×1), with one H on each dimer atom. On the reacting Ge atom, F took the place of H.", "molecules": ["HF, hydrogen fluoride", "H₂O, water"], "series": [{"series": "A molecule breaks one of a surface atom's bonds (the etchant: HF; the surface: Ge(100)-(2×1), with one H on each dimer atom; the site: 1; the bond: to *GeH (a dimer bond); the atom's end groups: F; the atom's bonds to the solid: 3)", "what_changes": "the proton's relay", "here": "H₂O"}, {"series": "A molecule breaks one of a surface atom's bonds (the etchant: HF; the proton's relay: H₂O; the surface: Ge(100)-(2×1), with one H on each dimer atom; the site: 1; the atom's end groups: F; the atom's bonds to the solid: 3; the kind of bond: one to the solid)", "what_changes": "the bond", "here": "to *GeH (a dimer bond)"}, {"series": "A molecule breaks one of a surface atom's bonds (the etchant: HF; the proton's relay: H₂O; the surface: Ge(100)-(2×1), with one H on each dimer atom; the site: 1; the bond: to *GeH (a dimer bond); the atom's bonds to the solid: 3)", "what_changes": "the atom's end groups", "here": "F"}, {"series": "A molecule breaks one of a surface atom's bonds (the etchant: HF; the proton's relay: H₂O; the atom's end groups: F; the atom's bonds to the solid: 3; the kind of bond: one to the solid)", "what_changes": "the surface and its site, and where an atom has unlike bonds the one that breaks", "here": "Ge(100)-(2×1), with one H on each dimer atom; site 1; (*Ge)₂(*GeH)GeF; bond to *GeH (a dimer bond)"}, {"series": "A molecule breaks one of a surface atom's bonds (the etchant: HF; the proton's relay: H₂O; the surface: Ge(100)-(2×1), with one H on each dimer atom; the site: 1; the atom's end groups at first: F; the kind of bond: one to the solid; the earlier steps' gas: HF)", "what_changes": "the number of earlier steps on that atom, and where an atom has unlike bonds the one that breaks", "here": "0, (*Ge)₂(*GeH)GeF, bond to *GeH (a dimer bond)"}], "method": {"slab": "The slab was cut from the bulk crystal, with 7 atomic layers and an H-capped back. The lowest 2 layers and their H are held. For this record DFT relaxed all but the 32 held atoms of the slab's 80 (Ge₅₆H₂₃F), in a periodic cell of 11.31 by 11.31 Å at 90° (1.28 nm²) that is 27.5 Å high. The cell's sides and the held atoms' places were set beforehand, with our DFT code, another plane-wave PAW code.", "dft": "Plane-wave PAW DFT in VASP 6.6.1, with a cutoff of 500 eV, a 2×2 mesh of k-points shifted from Γ by 0.5 and 0.5 of a step, Gaussian smearing of 0.01 eV and a dipole correction. Each gas is one molecule in a box, at the same cutoff. The PAW datasets are VASP's F_GW_new, Ge_GW, Ge_d, H_GW and O_GW_new, whose projectors are applied in real space on slabs. Of an element's two, the one with the d shell as valence is for its atoms in the bonds that the search named, those that leave, those bound to N, O or F before the step, and a gas's. Structures were converged on r²SCAN+rVV10's own forces, to 0.03 eV/Å unless a doubt says otherwise, by our optimiser, in which a learned potential only chooses the next point. Each energy is then a single point from a fresh start, with its total moment held at a whole number. Where a closed shell on a slab had orbitals that polarise easily, or a narrow gap, a start with opposed moments was tried too, and a triplet if that won, if the gap was narrow or, in r²SCAN+rVV10, if one atom had filled and empty levels close together. A molecule with a small gap was tried at other total moments. Other methods began from r²SCAN+rVV10's moments, and on a slab kept an open shell's total. The lowest state is given, and that search can miss a lower one. The values in HSE06-D3(BJ), rev-vdW-DF2 and RPBE are such single points on r²SCAN+rVV10's structures, and not those methods' own minima or saddles. RPBE has no dispersion term, so can put a state that dispersion binds, as it does a large adsorbed molecule, far too high. Short launches in RPBE start each run, seed its spins, and print the charges of r²SCAN+rVV10's orbitals, which they then hold still. Their energies and forces, of which VASP can warn, aren't used. HSE06's exact exchange is on VASP's coarser grid (PRECFOCK = Fast), which by an estimate puts about 1% of such cases off by 0.02 to 0.05 eV, or over 10% of a small value.", "search": "Paths were searched with the potential PET-MAD (PET-MAD-S 1.6, learned from r²SCAN without spin), with D3(BJ) added. From 1 choice of reacting atoms it relaxed 179 poses with the bonds half made, tried to climb from 26 of them to saddles, and drove the bonds from 16 other starts, and found 29 paths, repeats included. 4 of the lowest paths were then tried in DFT. The record gives one that runs downhill from the gas if there is one, and otherwise the lowest, preferring those without side reactions. Each saddle has a negative curvature in DFT, and was followed down on both sides. A lower path, or another reaction altogether, may exist. Any barrier between the gas and the path's start wasn't searched for in DFT. Beside those counts, a second search from 40 new starts, with another learned potential, offered DFT one further path. The lowest product was also sought by a second search, from new starts. DFT also relaxed an adsorbed form that an earlier search had met on this surface, for this step or another. That gave the adsorbed complex.", "clusters": "A value “on a cluster” is the slab's in HSE06-D3(BJ), plus the named method's less HSE06-D3(BJ)'s on H16F2Ge9O, which is cut from each structure around the reacting atoms, with H on its 12 cut bonds. A gas is its own cluster. Those runs are PySCF's, all-electron and scalar-relativistic (X2C), with density fitting and no counterpoise correction. The functionals are in x2c-TZVPPall with added diffuse functions, and the VV10 and rVV10 terms are evaluated on densities that were converged without them. Whatever the cluster leaves out, such as most of a molecule's binding by dispersion, stays the hybrid's. As a test of the cut, the change from r²SCAN+rVV10 to HSE06-D3(BJ) in the barrier differs by 0.04 eV between cluster and slab, or 3% of that value. In six steps of deposition, ωB97M-V's values on a cluster lay a mean 0.07 eV (6%) from its values on the whole slab in our DFT code, mostly binding more, and 0.19 eV (25%) for one adsorption.", "zero_point_terms": "They are harmonic, from the vibrations of 13 atoms at and around the reacting bonds, with all the others held. DFT's are from central differences of 0.03 Å, which soften the turning of an X–H, so that a free H₂'s or HF's reads up to about 200i cm⁻¹. "}, "known_errors": ["Where 17 saddles from the same search were set against experiments, mostly for small molecules on silicon and metals, r²SCAN+rVV10's energy from the gas was off by 0.38 eV on average (70% of their mean size), and too low in 16. Against seven measured activation energies of eliminations from silanes, halodisilanes and germanes in the gas, r²SCAN+rVV10 with zero-point terms was off by 0.18 eV on average (8%), and missed our mark on the changes between like reactions (0.28 eV off, or about 100% of their mean size). On those molecules ωB97M-V (7%) and CCSD(T) (5%) met our marks. The highest step of one atom's removal didn't predict the measured activation energies of eight whole etches of Si and SiO₂, and missed our mark. Three of those, all by halogens or their atoms, had a stage for which no path to a stable product was found, and the other five were off by 0.8 eV on average (about 80%). These checks, and any counts of repeated searches, are from calculations in our DFT code, another code. The quickest 26 of 28 steps that were searched afresh in both codes had the same sort of outcome, though in one a search found only a part of the path. Their r²SCAN+rVV10 barriers and other energies differed by a mean 0.018 eV (under 2%), and by at most 0.05 eV but for two reaction energies (0.13 and 0.28 eV), whose searches probably found different products. The other 2 weren't compared.", "In a random 44 steps with a whole barrier, a harder search from another seed moved that by a mean 0.04 eV (3%), and lowered no highest saddle by over 0.05 eV, but in two it found only a barrier 0.3 or 0.5 eV (5 or 48%) higher. Of eight with a partial or stray path, it lowered one by 1.05 eV (75% of those barriers' mean). Of 11 with no barrier, it gave a saddle in one. ", "Energies are electronic ones, extrapolated to no smearing, with no zero-point, thermal or entropy terms and no spin–orbit coupling. They hold for this slab and coverage, and the slab's size wasn't varied for this case."], "reacting_bonds": {"mechanism_searched": "The reacting Ge atom gains F, and the Ge atom from which it parts gains H. The proton goes by way of H₂O, which takes it and gives up one of its own.", "site_and_mechanism": "by a relay", "bonds_to_form": ["Ge49–F81", "O83–H82", "Ge52–H84"], "bonds_to_break": ["F81–H82", "O83–H84", "Ge49–Ge52"]}, "outcome": "One saddle was found on the path.", "values": [{"quantity": "barrier", "definition": "The energy of the saddle less that of the adsorbed complex. The path itself starts 0.13 eV above the latter, and no barrier between those two was calculated.", "eV": {"r²SCAN+rVV10": 1.36, "HSE06-D3(BJ)": 1.46, "rev-vdW-DF2": 1.27, "RPBE": 1.36, "ωB97M-V on a cluster": 1.46}, "agreement": "The slab's 3 methods with dispersion span 0.19 eV, or 14% of r²SCAN+rVV10's value.", "zero_point_term_to_add_eV": {"r²SCAN+rVV10": -0.07}}, {"quantity": "saddle's energy from the gas", "definition": "The energy of the saddle less that of the reactants apart. It's negative where the saddle lies below the gas's level.", "eV": {"r²SCAN+rVV10": 0.24, "HSE06-D3(BJ)": 0.48, "rev-vdW-DF2": 0.26, "RPBE": 1.13, "ωB97M-V on a cluster": 0.52}, "agreement": "The slab's 3 methods with dispersion agree on the sign, and span 0.24 eV, or 100% of r²SCAN+rVV10's value. RPBE, without dispersion, has the same sign as r²SCAN+rVV10.", "zero_point_term_to_add_eV": {"r²SCAN+rVV10": 0.1}}, {"quantity": "reverse barrier", "definition": "The energy of the saddle less that of the path's end.", "eV": {"r²SCAN+rVV10": 1.26, "HSE06-D3(BJ)": 1.29, "rev-vdW-DF2": 1.12, "RPBE": 1.29, "ωB97M-V on a cluster": 1.49}, "agreement": "The slab's 3 methods with dispersion span 0.17 eV, or 13% of r²SCAN+rVV10's value.", "zero_point_term_to_add_eV": {"r²SCAN+rVV10": 0.02}}, {"quantity": "adsorption energy", "definition": "The energy of the adsorbed complex less that of the reactants apart. It's negative where the gas binds, before it reacts. Only places near the reacting sites were searched.", "eV": {"r²SCAN+rVV10": -1.12, "HSE06-D3(BJ)": -0.98, "rev-vdW-DF2": -1.01, "RPBE": -0.23, "ωB97M-V on a cluster": -0.94}, "agreement": "The slab's 3 methods with dispersion agree on the sign, and span 0.14 eV, or 13% of r²SCAN+rVV10's value. RPBE, without dispersion, has the same sign as r²SCAN+rVV10.", "zero_point_term_to_add_eV": {"r²SCAN+rVV10": 0.17}}, {"quantity": "reaction energy", "definition": "The energy of the products apart less that of the reactants apart. It's negative where the step releases energy. The surface after was relaxed from this path's end, and may not be in its lowest form.", "eV": {"r²SCAN+rVV10": -0.67, "HSE06-D3(BJ)": -0.5, "rev-vdW-DF2": -0.54, "RPBE": -0.17, "ωB97M-V on a cluster": -0.65}, "agreement": "The slab's 3 methods with dispersion agree on the sign, and span 0.17 eV, or 25% of r²SCAN+rVV10's value. RPBE, without dispersion, has the same sign as r²SCAN+rVV10.", "zero_point_term_to_add_eV": {"r²SCAN+rVV10": 0.01}}, {"quantity": "reaction energy before anything leaves", "definition": "The energy of the path's end less that of the reactants apart.", "eV": {"r²SCAN+rVV10": -1.02, "HSE06-D3(BJ)": -0.8, "rev-vdW-DF2": -0.85, "RPBE": -0.16, "ωB97M-V on a cluster": -0.96}, "agreement": "The slab's 3 methods with dispersion agree on the sign, and span 0.22 eV, or 22% of r²SCAN+rVV10's value. RPBE, without dispersion, has the same sign as r²SCAN+rVV10.", "zero_point_term_to_add_eV": {"r²SCAN+rVV10": 0.08}}, {"quantity": "desorption energy of what leaves", "definition": "The energy of the products apart less that of the path's end. It includes the surface's relaxation afterwards, and no barrier to it was searched for.", "eV": {"r²SCAN+rVV10": 0.36, "HSE06-D3(BJ)": 0.3, "rev-vdW-DF2": 0.31, "RPBE": 0.0, "ωB97M-V on a cluster": 0.31}, "agreement": "The slab's 3 methods with dispersion agree on the sign, and span 0.06 eV, or 17% of r²SCAN+rVV10's value.", "zero_point_term_to_add_eV": {"r²SCAN+rVV10": -0.07}}], "rate_constants": {"about": "log₁₀ of rates in s⁻¹ over one saddle at one site, by harmonic transition-state theory. Each takes its method's energies, and r²SCAN+rVV10's quantum vibrations of the atoms that the zero-point terms cover, with those under 50 cm⁻¹ raised to that. The spread is that of the methods with dispersion. It isn't the whole error, since tunnelling, other paths, anharmonic motion and the other atoms' entropy are left out. None is given where a barrier is too low for the theory, or from a molecule that the method binds by under 3kT. They haven't been checked against measurements, and aren't rates of growth or etching.", "tables": [{"of": "From the adsorbed complex over the saddle. The molecule can desorb instead, so this doesn't rank gases by how readily they react.", "rates": [{"celsius": 25, "log10_per_second": {"r²SCAN+rVV10": -9.7, "HSE06-D3(BJ)": -11.3, "rev-vdW-DF2": -8.2, "RPBE": null, "ωB97M-V on a cluster": -11.4}, "spread_in_decades": 3.2}, {"celsius": 250, "log10_per_second": {"r²SCAN+rVV10": -0.3, "HSE06-D3(BJ)": -1.3, "rev-vdW-DF2": 0.5, "RPBE": null, "ωB97M-V on a cluster": -1.3}, "spread_in_decades": 1.8}, {"celsius": 600, "log10_per_second": {"r²SCAN+rVV10": 4.7, "HSE06-D3(BJ)": 4.1, "rev-vdW-DF2": 5.2, "RPBE": null, "ωB97M-V on a cluster": 4.1}, "spread_in_decades": 1.1}]}, {"of": "Backwards from the path's end over the saddle. The molecule can desorb instead, so this doesn't rank gases by how readily they react.", "rates": [{"celsius": 25, "log10_per_second": {"r²SCAN+rVV10": -10.2, "HSE06-D3(BJ)": -10.6, "rev-vdW-DF2": -7.8, "RPBE": null, "ωB97M-V on a cluster": -14.0}, "spread_in_decades": 6.2}, {"celsius": 250, "log10_per_second": {"r²SCAN+rVV10": -1.1, "HSE06-D3(BJ)": -1.3, "rev-vdW-DF2": 0.3, "RPBE": null, "ωB97M-V on a cluster": -3.3}, "spread_in_decades": 3.6}, {"celsius": 600, "log10_per_second": {"r²SCAN+rVV10": 3.6, "HSE06-D3(BJ)": 3.5, "rev-vdW-DF2": 4.5, "RPBE": null, "ωB97M-V on a cluster": 2.4}, "spread_in_decades": 2.1}]}]}, "notes": ["A separate search over sites and conformers found no product of this equation alone that lies more than 0.05 eV below this path's."], "states": {"about": "All of these are r²SCAN+rVV10's, unless a key names another method. An atom's number is its place in the cell, and a bonded neighbour is any atom within about 1.3 times the sum of the covalent radii, which at a saddle can be a mere contact. Energies count from the surface before the step, with any arriving gas far away. An imaginary wavenumber is from DFT's curvature along a direction that the optimiser's model gave, so its size is roughly a lower limit. Stiff vibrations are the harmonic ones above 1300 cm⁻¹, of the atoms around the reacting bonds alone. A slab's gap and edges are those of the whole thin slab at its k-points, surface states and underside included, so they aren't the material's own. Those points omit Γ, so they can overstate even the slab's gap, and serve only to compare states. Where a molecule has no bound empty level, its LUMO is a state of its box. The dipole is the whole cell's, and is positive where its positive end is on top. Bader's charges are left out where their basins were doubtful, and on a slab with covalent bonds between like atoms, where their signs can mislead. Hirshfeld's are on another scale, and are usually several times smaller. ", "in_order": [{"state": "the surface before the step", "is": "a minimum", "lengths_Å": {"Ge49–Ge52": 2.51}, "stiff_vibrations_per_cm": [2065], "bonded_neighbours_Å": {"Ge49": "F80 1.77, Ge41 2.45, Ge42 2.45, Ge52 2.51", "Ge52": "H75 1.54, Ge45 2.45, Ge44 2.45, Ge49 2.51"}, "hirshfeld_charges_e": {"Ge49": 0.18, "Ge52": 0.06}, "gap_eV": {"r²SCAN+rVV10": 1.39, "HSE06-D3(BJ)": 1.75}, "band_edges_from_the_vacuum_eV": {"r²SCAN+rVV10": {"highest_filled": -5.22, "lowest_empty": -3.83}, "HSE06-D3(BJ)": {"highest_filled": -5.41, "lowest_empty": -3.66}}, "dipole_e_Å": -0.24}, {"state": "the first arriving gas", "is": "a molecule of HF", "lengths_Å": {"F81–H82": 0.92}, "stiff_vibrations_per_cm": [4055], "bonded_neighbours_Å": {"F81": "H82 0.92", "H82": "F81 0.92"}, "hirshfeld_charges_e": {"F81": -0.22, "H82": 0.22}, "homo_lumo_gap_eV": {"r²SCAN+rVV10": 9.72, "HSE06-D3(BJ)": 10.73}}, {"state": "the second arriving gas", "is": "a molecule of H₂O", "lengths_Å": {"O83–H84": 0.96}, "stiff_vibrations_per_cm": [1629, 3778, 3882], "bonded_neighbours_Å": {"O83": "H84 0.96, H85 0.96", "H84": "O83 0.96"}, "hirshfeld_charges_e": {"O83": -0.31, "H84": 0.15}, "homo_lumo_gap_eV": {"r²SCAN+rVV10": 7.19, "HSE06-D3(BJ)": 7.95}}, {"state": "the adsorbed complex", "is": "a minimum off the path, the lowest that was found with the gas whole, which may lie at another site", "energy_eV": -1.12, "lengths_Å": {"O83–H82": 1.48, "F81–H82": 0.99, "O83–H84": 0.98, "H84–F80": 1.72, "F81–Ge50": 2.85}, "stiff_vibrations_per_cm": [1648, 2065, 2771, 3483, 3733], "bonded_neighbours_Å": {"Ge50": "H73 1.54, Ge47 2.45, Ge42 2.45, Ge53 2.49", "F80": "Ge49 1.81", "F81": "H82 0.99", "H82": "F81 0.99", "O83": "H85 0.97, H84 0.98", "H84": "O83 0.98"}, "hirshfeld_charges_e": {"Ge50": 0.08, "F80": -0.22, "F81": -0.19, "H82": 0.11, "O83": -0.21, "H84": 0.12}, "gap_eV": {"r²SCAN+rVV10": 1.39, "HSE06-D3(BJ)": 1.75}, "dipole_e_Å": -0.16}, {"state": "the path's start", "is": "a minimum", "energy_eV": -0.99, "lengths_Å": {"Ge49–F81": 3.38, "O83–H82": 1.52, "Ge52–H84": 4.02, "F81–H82": 0.98, "O83–H84": 0.96, "Ge49–Ge52": 2.51}}, {"state": "the saddle", "is": "a saddle", "energy_eV": 0.24, "lengths_Å": {"Ge49–F81": 1.92, "O83–H82": 1.13, "Ge52–H84": 2.42, "F81–H82": 1.22, "O83–H84": 0.99, "Ge49–Ge52": 3.29}, "angles_deg": {"H82–F81–Ge49": 115, "Ge52–Ge49–F81": 79, "F81–H82–O83": 173, "H84–O83–H82": 100, "O83–H84–Ge52": 148, "Ge49–Ge52–H84": 73}, "stiff_vibrations_per_cm": [1474, 1605, 1651, 1906, 3226, 3428], "bonded_neighbours_Å": {"Ge49": "F80 1.80, F81 1.92, Ge41 2.44, Ge42 2.44", "Ge52": "H75 1.57, Ge44 2.45, Ge45 2.46", "F81": "H82 1.22, Ge49 1.92", "H82": "O83 1.13, F81 1.22", "O83": "H85 0.98, H84 0.99, H82 1.13", "H84": "O83 0.99"}, "hirshfeld_charges_e": {"Ge49": 0.27, "Ge52": -0.07, "F81": -0.16, "H82": 0.13, "O83": -0.11, "H84": 0.15}, "gap_eV": {"r²SCAN+rVV10": 1.4, "HSE06-D3(BJ)": 1.76}, "dipole_e_Å": 0.11}, {"state": "the path's end", "is": "a minimum", "energy_eV": -1.02, "lengths_Å": {"Ge49–F81": 1.78, "O83–H82": 0.97, "Ge52–H84": 1.52, "F81–H82": 1.81, "O83–H84": 2.62, "Ge49–Ge52": 4.28}, "stiff_vibrations_per_cm": [1635, 2068, 2160, 3650, 3832], "bonded_neighbours_Å": {"Ge49": "F80 1.77, F81 1.78, Ge41 2.44, Ge42 2.44", "Ge52": "H84 1.52, H75 1.54, Ge44 2.43, Ge45 2.44", "F81": "Ge49 1.78", "H82": "O83 0.97", "O83": "H85 0.96, H82 0.97", "H84": "Ge52 1.52"}, "hirshfeld_charges_e": {"Ge49": 0.33, "Ge52": 0.11, "F81": -0.21, "H82": 0.11, "O83": -0.28, "H84": -0.05}, "gap_eV": {"r²SCAN+rVV10": 1.47, "HSE06-D3(BJ)": 1.84}, "dipole_e_Å": -0.09}, {"state": "the surface after the step", "is": "a minimum", "lengths_Å": {"Ge49–F81": 1.75, "Ge52–H84": 1.53, "Ge49–Ge52": 4.26}, "stiff_vibrations_per_cm": [2065, 2135], "bonded_neighbours_Å": {"Ge49": "F81 1.75, F80 1.77, Ge41 2.44, Ge42 2.44", "Ge52": "H84 1.53, H75 1.54, Ge45 2.44, Ge44 2.44", "F81": "Ge49 1.75", "H84": "Ge52 1.53"}, "hirshfeld_charges_e": {"Ge49": 0.33, "Ge52": 0.11, "F81": -0.24, "H84": -0.05}, "gap_eV": {"r²SCAN+rVV10": 1.46, "HSE06-D3(BJ)": 1.83}, "band_edges_from_the_vacuum_eV": {"r²SCAN+rVV10": {"highest_filled": -5.26, "lowest_empty": -3.79}, "HSE06-D3(BJ)": {"highest_filled": -5.45, "lowest_empty": -3.62}}, "dipole_e_Å": -0.27}, {"state": "the leaving gas", "is": "a molecule of H₂O", "lengths_Å": {"O83–H82": 0.96}, "stiff_vibrations_per_cm": [1637, 3783, 3886], "bonded_neighbours_Å": {"H82": "O83 0.96", "O83": "H85 0.96, H82 0.96"}, "hirshfeld_charges_e": {"H82": 0.15, "O83": -0.31}, "homo_lumo_gap_eV": {"r²SCAN+rVV10": 7.2, "HSE06-D3(BJ)": 7.96}}]}, "structures": {"about": "Positions in Å of the reacting groups and the atoms that hold them, with the vacuum along +z. The minima and saddles are r²SCAN+rVV10's. The slab is periodic in its plane, so two bonded atoms may be printed a cell apart.", "the path's start": "Ge41 4.28 4.14 14.06; Ge42 7.17 7.03 13.98; Ge44 6.98 1.48 14.06; Ge45 9.82 4.32 14.01; Ge49 6.22 5.12 15.19; Ge52 7.99 3.34 15.30; H75 8.40 3.04 16.75; F80 5.83 5.75 16.84; F81 5.70 2.63 17.41; H82 6.03 3.24 18.10; O83 6.49 4.37 19.00; H84 7.44 4.37 19.15; H85 6.32 5.08 18.35", "the saddle": "Ge41 4.22 4.08 13.98; Ge42 7.21 7.06 13.96; Ge44 7.04 1.54 14.09; Ge45 9.78 4.23 14.06; Ge49 5.64 5.65 15.18; Ge52 7.97 3.35 15.46; H75 8.80 2.53 16.52; F80 4.39 6.91 15.50; F81 5.82 5.57 17.08; H82 6.96 5.68 17.50; O83 8.05 5.71 17.78; H84 8.40 4.99 17.19; H85 8.44 6.55 17.45", "the path's end": "Ge41 4.22 4.13 13.99; Ge42 7.20 7.10 14.03; Ge44 7.02 1.45 14.01; Ge45 9.86 4.30 14.06; Ge49 5.54 5.75 15.22; Ge52 8.56 2.73 15.40; H75 9.57 1.71 15.97; F80 4.37 6.94 15.81; F81 6.04 5.13 16.81; H82 7.68 5.46 17.50; O83 8.63 5.62 17.60; H84 7.82 3.36 16.57; H85 8.70 6.24 18.33"}, "run_times": ["search for the step's paths with the learned potential PET-MAD and D3(BJ) (85 atoms): 2,904 s on 16 vCPUs (AMD EPYC).", "starts for a second search with the learned potential PET-MAD and D3(BJ) (85 atoms): 278 s on 8 vCPUs (AMD EPYC).", "searches for saddles and their ends with a learned potential, and not DFT (85 atoms): 134 s on one shared H100.", "single points on a second search's paths with the learned potential PET-MAD and D3(BJ) (85 atoms): 38 s on 4 vCPUs (AMD EPYC).", "search for the lowest product with the learned potential PET-MAD and D3(BJ), 2 runs (82 to 85 atoms): 175 to 185 s each on 16 vCPUs (AMD EPYC).", "first guesses at the step's saddles with the learned potential PET-MAD and D3(BJ) (82 atoms): 313 s on 16 vCPUs (AMD EPYC).", "relaxations with a learned potential, and not DFT (82 atoms): 29 s on one shared H100.", "checks of the proposed structures with the learned potential PET-MAD and D3(BJ) (82 atoms): 19 s on 8 vCPUs (AMD EPYC).", "single points of a molecule or a capped cluster in HSE06-D3(BJ), ωB97M-V, r²SCAN+rVV10, in a triple-zeta basis, in PySCF (23 atoms): 297 s on 16 vCPUs (AMD EPYC).", "single points of a molecule or a capped cluster in HSE06-D3(BJ), ωB97M-V, r²SCAN+rVV10, in a triple-zeta basis, in PySCF, 3 runs (2 to 3 atoms): 10 to 12 s each on 8 vCPUs (AMD EPYC, Intel Xeon).", "single points of a molecule or a capped cluster in HSE06-D3(BJ), ωB97M-V, r²SCAN+rVV10, in a triple-zeta basis, in PySCF, 4 runs (25 to 28 atoms): 350 to 513 s each on 32 vCPUs (AMD EPYC, Intel Xeon)."]}